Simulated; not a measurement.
{"formula": "Ag2VF6", "space_group": "P4_2/mnm", "property": "electronic permittivity and Born charges", "method": {"name": "HSE06 perturbation theory, with the ions held, on the structure from r²SCAN+U (U = 1 eV on V), in its magnetic order", "program": "dft", "known_error": "In our tests of HSE06 on 15 magnetic insulators, beside four in which it gave no value or didn't finish, the electronic permittivity was typically 6% from the measured one, and no crystal's mean error was much over 10%, except in two compounds of Eu, whose values were 20 and 51% too high."}, "notes": ["The indices and the reflectance, at normal incidence, hold well below the gap and above the vibrations, and the polarisability is by Clausius and Mossotti's relation. A single permittivity is a mean over directions, and the single index and the reflectance follow from the mean electronic permittivity. The principal indices are listed lowest first, and the birefringence is their spread.", "Tensors have x along a and y in the plane of a and b, and a Born tensor is that of the atom at its site's listed position, with a row for each direction of the field. An element's sites are numbered in the structure's order.", "The remaining notes are on the crystal's structure and ground state.", "In our tests on five chlorides and bromides, the gap in r²SCAN with a U was up to 1.5 eV too narrow. We have tested no fluoride, whose gap may be several eV too narrow.", "r²SCAN+U can choose the wrong magnetic order, or give one to a crystal that really has none.", "A U can give moments to a compound with one d electron that really has none, as it does the metal SrVO₃, and VO₂, whose ions really pair."], "caution": "Some of these results are doubtful; see the notes after them.", "values": {"electronic_permittivity": 2.68, "refractive_index": 1.64, "principal_refractive_indices": [1.632, 1.638, 1.638], "birefringence": 0.006, "reflectance_below_the_gap": 0.058, "electronic_polarisability_Å3_per_formula_unit": 11.6, "electronic_permittivity_tensor": [[2.68, 0, 0], [0, 2.68, 0], [0, 0, 2.66]], "born_charges_e": [{"site": "Ag", "mean": 1.4, "tensor": [[1.35, 0.16, 0], [0.16, 1.35, 0], [0, 0, 1.49]]}, {"site": "V", "mean": 4.62, "tensor": [[4.68, 0.62, 0], [0.62, 4.68, 0], [0, 0, 4.49]]}, {"site": "F1", "mean": -1.28, "tensor": [[-1.55, -1.0, 0], [-1.0, -1.55, 0], [0, 0, -0.73]]}, {"site": "F2", "mean": -1.22, "tensor": [[-1.07, -0.47, -0.44], [-0.47, -1.07, -0.44], [-0.4, -0.4, -1.5]]}]}, "structure": {"cell": {"a": 5.137, "c": 10.299}, "sites": [["Ag", "4e", 0, 0, 0.3385], ["V", "2a", 0, 0, 0], ["F", "4f", 0.2487, 0.2487, 0], ["F", "8j", 0.3218, 0.3218, 0.3678]], "relaxed_in": "r²SCAN+U (U = 1 eV on V)", "starting_structure": "a calculated one from the Open Quantum Materials Database"}, "ground_state": {"method": "r²SCAN+U", "program": "dft", "energy_above_hull_meV_per_atom": 8, "magnetic_order": "antiferromagnetic", "kind_of_order_is_decided_in_this_method": false}, "notes_on_the_results": {"notes": ["Where the gap without exact exchange is narrow or closed, as it is here, HSE06's electronic permittivity can be far off.", "The structure's stability wasn't tested in HSE06. In r²SCAN+U a vibration at Γ is imaginary, at 39i cm⁻¹.", "The remaining notes are on the crystal's structure and ground state.", "The crystal lies 8 meV per atom above another structure of this formula, one from our own calculations in space group P-1.", "The magnetic order is undecided, since the lowest states are too close to rank with confidence.", "The gap depends on the order: in r²SCAN+U and on the same k-points, another state, with a net moment of 1.0 μB per formula unit, has a gap that is 0.08 eV narrower."]}, "run_times": {"this_property": ["HSE06 single point (18 atoms, 36 k-points, spin-polarised): 2.9 min on 16 vCPUs (Intel Xeon).", "HSE06 DFPT permittivity and Born charges with their ground state (18 atoms, 36 k-points, further k-points of its own for the field's response, spin-polarised): 5.9 min on 32 vCPUs (Intel Xeon).", "Together these used 3.9 vCPU-hours."]}}